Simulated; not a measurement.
{"formula": "BaZr4(PO4)6", "space_group": "R-3", "property": "point defect", "of": {"defect": "Ba on Zr's site", "site": ["Zr", "6c", 0, 0, 0.1509]}, "method": {"name": "r²SCAN supercell at one k-point, searched from several starting structures in PBEsol, relaxed in VASP, given its energies by single points in our DFT code, corrected for its size, and set against HSE06's band edges", "program": "VASP 6.6.1 for the supercells' structures, with our DFT code for their energies, our DFT code for the band edges and the permittivity, and pydefect 0.10.1 for the correction", "known_error": "This sort of defect wasn't checked systematically, but donors' levels deeper than 0.1 eV were 0.4 eV from measured ones on average, and anion vacancies' 0.6 eV, and localised holes were up to 0.8 eV too deep; formation energies were 0.5 eV off for Schottky and Frenkel pairs, nearly all in halides, and a like calculation of neutral oxygen vacancies was 0.8 eV off. All those tests but the oxygen vacancies' had VASP's energies for the supercells, and not our DFT code's. The cells weren't relaxed again in our DFT code, which would usually change the energies only slightly. A capture's relaxation and emission peak are more sensitive to that."}, "notes": ["The remaining notes are on the crystal's structure and ground state.", "The gap in r²SCAN is typically 20 to 30% too narrow, by our tests."], "caution": "Some of these results are doubtful; see the notes after them.", "structure": {"cell": {"a": 8.673, "c": 24.121}, "sites": [["Ba", "3a", 0, 0, 0], ["Zr", "6c", 0, 0, 0.1509], ["Zr", "6c", 0, 0, 0.3522], ["P", "18f", 0.0049, 0.2885, 0.7483], ["O", "18f", -0.0201, 0.1818, 0.8013], ["O", "18f", -0.0047, 0.8129, 0.9073], ["O", "18f", 0.0733, 0.223, 0.7002], ["O", "18f", 0.0573, 0.2194, 0.3989]], "relaxed_in": "r²SCAN", "starting_structure": "a measured one from the Crystallography Open Database"}, "values": {"host_band_gap_eV": 6.43, "stable_charges": [0, -1, -2], "further_charges_may_be_stable": true, "transition_levels": [{"charges": "0/-1", "above_valence_band_eV": null, "below_conduction_band_eV": null}, {"charges": "-1/-2", "above_valence_band_eV": 2.31, "below_conduction_band_eV": 4.12, "kind": "hole localised at the defect"}], "formation_energy_with_fermi_level_at_valence_band_top_eV": {"0": null, "-1": 6.01, "-2": 8.31}, "formation_energy_with_fermi_level_in_mid_gap_eV": 1.89, "growth_for_these_energies": {"favours_the_defect": "most", "chemical_potentials_from_elements_at_0_K_eV": {"Ba": -7.26, "Zr": -9.87}, "in_equilibrium_with": ["O₂ gas at 1000 K and 1 bar", "solid ZrP₂O₇ (structure by analogy)", "solid BaZr(PO₄)₂ from the Materials Project"]}, "opposite_growth": {"chemical_potentials_from_elements_at_0_K_eV": {"Ba": -5.46, "Zr": -4.75}, "in_equilibrium_with": ["elemental P", "solid ZrP₂O₇ (structure by analogy)", "solid Zr₂O(PO₄)₂ from the Materials Project"], "adds_to_formation_energy_eV": 3.33}, "unpaired_electrons": {"-1": 1, "-2": 0}, "capture_of_a_carrier": {"charge_before": -1, "captures": "electron", "zero_phonon_line_eV": 4.12, "relaxation_energy_eV": 1.48, "mean_phonon_energy_meV": 91, "huang_rhys_factor": 16.4, "classical_barrier_to_nonradiative_capture_eV": 1.18, "emission_peak_if_radiative_eV": 2.64, "emission_width_at_300_K_eV": 0.89}}, "ground_state": {"method": "r²SCAN", "program": "our DFT code", "energy_above_hull_meV_per_atom": 0, "magnetic_order": "none"}, "notes_on_the_results": {"notes": ["Charges from +2 to −2 were calculated, in a supercell of 105 atoms whose images lie 9.5 Å apart. There, at one mean-value k-point, away from Γ, VASP relaxed 23 defect structures with PBEsol, and then, with r²SCAN, the best at each charge that the defect held. A relaxation stops, often at its first step in the second functional, once it is predicted to gain under 4 meV more in the first or 8 meV in the second, and that gain is counted. One that runs out of steps may have up to 50 meV left. The size correction (after Kumagai and Oba) uses a static permittivity of 9.3 to 12.1 by axis. Of two sites it is on the one that is lowest at a charge of −2, by 0.22 eV in PBEsol. Its other charges were started only there, and on another site its levels may differ.", "Aligned by the mean electrostatic potential, HSE06's valence-band top lies 0.82 eV below r²SCAN's, and its conduction-band bottom 0.37 eV above r²SCAN's, whose gap is 5.24 eV with the supercell's settings. Unless it is said below, a deep level stays put while those edges move, so its depth changes by that edge's shift.", "The formation energies and levels are from single points in our DFT code with r²SCAN, at the same k-point, on the structures that VASP relaxed: the perfect cell's and the defect's at charges of +2, +1, 0, −1 and −2, and also as the trapped hole distorts it. The elements' energies are our DFT code's too, as the chemical potentials are. The structures, the spins, the orbitals that decide which states count, the band masses and the relaxation that follows a capture are VASP's. So are r²SCAN's own gap and band edges above, and the energy by which the perfect crystal traps a carrier, which therefore compares only roughly with the energies here.", "The level (0/−1) isn't given: a further hole may well be held like the one before it, but this method can't show how deeply. At the level (−1/−2) the hole is localised on a single O (one with 1 Ba and 1 P neighbours). Its energy is taken from the orbital that it empties, in the distorted cell with that orbital filled, since r²SCAN would spread it out, and moves with the valence-band top from r²SCAN to HSE06. It isn't known whether the defect can turn positive.", "At a charge of −2, it has 6 O at 2.51 to 2.73 Å, where Zr had 6 O at 2.03 to 2.13 Å, and lies 0.5 Å off the site, and 2 O atoms have moved 1.2 Å away from the defect's site. At a charge of −1 the defect has the localised hole. 78% of its orbital is on one O, with 17% in all on two more O nearby. The first O's bond to P, of 1.49 Å, lengthens by 0.09 Å, and its bond to Ba, of 2.51 Å, lengthens by 0.22 Å. The O moves 0.20 Å relative to those neighbours.", "At a charge of −1 the defect can capture an electron from the conduction-band bottom, which frees 4.12 eV. The atoms then move, by 2.6 amu^½ Å in mass-weighted distance, and give 1.48 eV to phonons, so the emission peaks at 2.64 eV. Of that relaxation, 0.40 eV is the correction for the cell's size, mostly for the ions' polarisation beyond it. The motion and its forces are only those within the cell. By the forces that set off that motion, the phonons' mean energy is 91 meV, and so the Huang–Rhys factor is 16. That makes the band 0.86 eV wide at half its height in the cold, and 0.89 eV at 300 K. The two states' parabolas cross 1.2 eV up, which is the classical barrier to capture without light. Any error in HSE06's gap passes into these energies. Stiff modes rule the phonons' mean energy, so the Huang–Rhys factor is a lower bound. The electron is taken from its band's edge, though by this method it first traps itself in this crystal, by 0.93 eV, which would lower the zero-phonon line by as much. In our tests in GaN, this method's emission peaks were 0.15 to 0.9 eV too low.", "These further numbers aren't settled. States at a charge of +2 and 0 aren't counted, since this method can't put a further, loosely held hole on the same footing as the trapped first one. If they are counted, then by r²SCAN's own states, at +2, +1, 0, −1 and −2, without the trapped one, the metastable (0/−1) lies 0.38 eV above the valence-band top, and (+2/−1) lies 0.59 eV above the valence-band top. A carrier in a wide orbital is counted from its band edge there, and moves with it from r²SCAN to HSE06. The energy of so spread a hole depends on the cell. At its one k-point, the perfect crystal's highest filled level lies 0.01 eV below the valence-band top.", "By this method a hole also traps itself in the perfect crystal, by 1.08 eV, so no more than the rest of its depth binds it to the defect.", "These numbers aren't settled, and are only for information. With the Fermi level at the valence-band top, the formation energy came out at 5.79 eV or less at a charge of 0. A bound isn't a run's energy, but that of the next charge with a weakly bound carrier added.", "O₂ is taken as no richer than at 1000 K and 1 bar, and all else is at 0 K. With the Fermi level less than 2.27 eV below the conduction-band bottom its energy is below zero, so it would form until it had pushed the Fermi level back. The supercell's shape and volume were held, and the strain around this Ba reaches its images, so the formation energies may be too high or too low.", "Only the nearest neighbours are listed, so longer bonds may be left out. HSE06 often makes so wide a gap too narrow, by a few tenths of an eV or, in the widest, by over 2 eV, so levels may lie further from one edge or both than is given, and one just inside the true gap may be missed. The edges' error also passes into the formation energies of charged states, and of those with a shallow or localised carrier."]}, "run_times": {"this_property": ["Our DFT code, r²SCAN single point (35 atoms, 25 k-points): 15 s on 4 vCPUs (AMD EPYC).", "Our DFT code, HSE06 single point with band energies (35 atoms, 16 k-points, bands at 2 k-points): 2.0 min on 16 vCPUs (AMD EPYC).", "Our DFT code, r²SCAN single point with band energies (35 atoms, 50 k-points, bands at 4 k-points): 12 s on 16 vCPUs (AMD EPYC).", "Our DFT code, r²SCAN DFPT Γ-point phonons, permittivity and Born charges with their ground state (35 atoms, 25 k-points, further k-points of its own for the field's response): 83 s on 16 vCPUs (AMD EPYC).", "pydefect, finite-size charge corrections, 36 runs: 2 to 8 s each on 4 vCPUs, summing to 2.1 min.", "Our DFT code, r²SCAN single point, 7 runs (105 atoms, 1 k-point): from 58 s (charged cell) to 5.8 min (spin-polarised, charged cell) on 4 vCPUs (Intel Xeon), summing to 23 min.", "Our DFT code, r²SCAN single point with band energies (35 atoms, 50 k-points, bands at 13 k-points): 33 s on 4 vCPUs (Intel Xeon).", "Its runs, timed or not, include those on the perfect crystal, and any on an element, but not those behind its hull of competing phases."]}}